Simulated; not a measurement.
{"formula": "AuGeAs", "space_group": "C2", "property": "point defect", "of": {"defect": "Se on As's site"}, "method": {"name": "DD-RSH-CAM supercell at one k-point, with the atoms held where r²SCAN left them after a search in PBEsol, and corrected for its size", "program": "VASP 6.6.1, with our DFT code for the band gap and the permittivities, and pydefect 0.10.1 for the correction", "known_error": "Seventeen donors' levels were 0.19 eV from measured ones on average, but the six deeper than 0.1 eV were 0.4 off and the worst 1.7."}, "notes": ["Charges from +3 to −1 were calculated, in a supercell of 48 atoms whose images lie 9.8 Å apart. There, at one mean-value k-point, away from Γ, VASP relaxed 17 defect structures with PBEsol, and then, with r²SCAN, the best at each charge that the defect held. A relaxation stops, often at its first step in the second functional, once it is predicted to gain under 4 meV more in the first or 8 meV in the second, and that gain is counted. One that runs out of steps may have up to 50 meV left. The size correction (after Kumagai and Oba) uses a static permittivity of 16 to 35 by axis.", "VASP then ran DD-RSH-CAM on three of the defect's structures and on the perfect cell, with the atoms held. Those are the states that were stable in r²SCAN or might become so, and the hybrid hasn't tested any other charge. The valence-band top is the perfect cell's highest level, moved by r²SCAN's step from its k-point to the true top, and the gap of 0.3 eV is DD-RSH-CAM's by our DFT code. These values leave out spin–orbit coupling, which hardly changes the ground state's gap. DD-RSH-CAM's share of exact exchange falls from 100% at short range to 4% at long range, which is the inverse of the crystal's electronic permittivity, and is half way between at 0.4 Å. Where a band edge is made of d levels whose shell isn't full, DD-RSH-CAM's gap can be far too wide: by 1 to 3 eV in the monoxides from MnO to NiO (Liu et al., 2020, J. Phys.: Condens. Matter 32, 015502). In our tests it is 0.7 eV too wide in TiO₂, whose shell is empty, and in LiCoO₂, whose cobalt has no moment, it is 6.5 eV where HSE06 gives 4.2.", "Only the nearest neighbours are listed, so longer bonds may be left out.", "A shallow level's depth isn't the hybrid's own, since the model takes its mass and permittivity from the study in r²SCAN."], "caution": "The crystal's structure or ground state is in some doubt; see the notes after the results.", "values": {"host_band_gap_eV": 0.26, "stable_charges": [1, 0], "transition_levels": [{"charges": "+1/0", "above_valence_band_eV": 0.26, "below_conduction_band_eV": 0.0, "kind": "shallow donor"}]}, "structure": {"cell": {"a": 7.51, "b": 6.267, "c": 6.338, "beta": 118.85}, "sites": [["Au", "4c", 0.2486, 0, 0.2468], ["Ge", "4c", 0.1858, 0.3693, 0.0791], ["As", "4c", 0.1853, 0.1255, 0.5851]], "relaxed_in": "r²SCAN", "starting_structure": "a calculated one from the Materials Project"}, "ground_state": {"method": "r²SCAN", "program": "our DFT code", "energy_above_hull_meV_per_atom": 36, "magnetic_order": "none"}, "notes_on_the_results": {"notes": ["As the Fermi level rises through the gap, the defect's charge goes from +1 to 0. (+1/0) is shallow: no deeper state of its electron was found, and a hydrogen-like model with a calculated band mass of 0.16 free-electron masses binds it by under 0.01 eV. No negative state was found to be stable in the gap (though the crossing (+1/−1) lies only 0.36 eV inside the conduction band).", "Counting from the valence-band top, the study from r²SCAN's energies, in HSE06's gap of 0.5 eV, has (+1/0) shallow, under 0.01 eV from the conduction-band bottom by a hydrogen-like model.", "At a charge of +1, it has 1 As at 2.49 Å, 1 Ge at 2.52 Å and 2 Au at 2.60 Å, where As had 1 As at 2.45 Å, 1 Ge at 2.46 Å and 2 Au at 2.53 Å.", "In DD-RSH-CAM some of the charge is in a band at a charge of 0, so that state is left out.", "These further numbers aren't settled. A state at a charge of 0 isn't counted, since some of the charge is in a band. If it is counted, then by DD-RSH-CAM's own states, at +1, 0 and −1, (+1/0) lies 0.17 eV inside the conduction band. The energy of so spread an electron depends on the cell. At its one k-point, the perfect crystal's lowest empty level lies 0.36 eV above the conduction-band bottom, and the electron gains up to 0.08 eV by exchange with itself.", "The remaining notes are on the crystal's structure and ground state.", "The crystal lies 36 meV per atom above another structure of this formula, one from our own calculations in space group Cc.", "In r²SCAN, a gap as narrow as this crystal's is often half the real one, or less."]}, "run_times": {"this_property": ["Our DFT code, r²SCAN DFPT permittivity and Born charges with their ground state (6 atoms, 300 k-points, 1,690-point k-mesh for the density and further k-points of its own for the field's response): 3.1 min on 16 vCPUs (AMD EPYC).", "Our DFT code, RPA@r²SCAN dielectric matrix at one q-point with its ground state (6 atoms, 4 k-points, 1,173 empty bands, 150 eV screening cutoff): 21 s on 16 vCPUs (AMD EPYC).", "Our DFT code, DD-RSH-CAM single point (6 atoms, 147 k-points): 2.2 min on 16 vCPUs (AMD EPYC).", "Our DFT code, DD-RSH-CAM's screened stand-in single point with band energies, 4 runs (6 atoms, 147 k-points): from 2.8 min (bands at 9 k-points) to 4.1 min (bands at 17 k-points) on 16 vCPUs (AMD EPYC), summing to 14 min.", "Our DFT code, r²SCAN single point (6 atoms, 75 k-points): 8 s on 4 vCPUs (AMD EPYC).", "Our DFT code, HSE06 single point with band energies, 4 runs (6 atoms, 147 k-points): from 3.0 min (bands at 9 k-points) to 5.5 min (bands at 17 k-points) on 16 vCPUs (AMD EPYC), summing to 18 min.", "Our DFT code, r²SCAN single point with band energies (6 atoms, 144 k-points, bands at 4 k-points): 12 s on 4 vCPUs (AMD EPYC).", "Our DFT code, r²SCAN DFPT Γ-point phonons, permittivity and Born charges with their ground state (6 atoms, 300 k-points, 1,690-point k-mesh for the density and further k-points of its own for the field's response): 3.8 min on 16 vCPUs (AMD EPYC).", "pydefect, finite-size charge corrections, 18 runs: 2 to 3 s each on 4 vCPUs, summing to 43 s.", "Its runs, timed or not, include those on the perfect crystal, and the semilocal search for the defect's structures."]}}